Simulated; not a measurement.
{"film": "amorphous GeSe₂", "guest": "Cr", "method": "Plane-wave PAW DFT in our DFT code, at Γ, in fixed periodic cells with one added atom of the guest. Many starts were proposed by a learned potential, and r²SCAN found every structure here, with a cutoff of 330 eV, coarse grids and a held total spin. Energies are single points at those structures, with a free spin and the program's search for lower electronic states, in r²SCAN, r²SCAN+rVV10 and PBEsol at 570 eV, and in HSE06 and DD-PBE0 at 510 eV. (The cutoffs are smooth, and the program's warnings quote their upper ends, 10% higher.) Another method may prefer another site, spin or path than r²SCAN's. DD-PBE0 is PBE0 with 1/ε∞ of exact exchange, here 0.18. A full shell with a wide gap was tested for a magnetic state only in r²SCAN. There is no spin–orbit coupling, and no thermal or zero-point term. A cell's highest filled and lowest empty Kohn–Sham levels are given where they lie at the guest, shifted for its images, which can put them outside the gap.", "cells": "The film is modelled by 6 periodic cells, with no surface, which were chosen from 10 for a low energy and a wide gap. First a learned NEP potential quenched them from the melt at a median rate of about 0.5 K/ps under 0.3 GPa, and the learned PET-MAD-S 1.6 annealed those. r²SCAN, in an earlier build of our DFT code, then aged each by keeping whichever of over 100 local disturbances lowered it, and r²SCAN+rVV10 relaxed it to zero stress. This record uses 3 of them. ", "check_against_measurements": "We found no measured energy of solution or charge level to check these against. In As₂Se₃, cells with Cu, Ag or Au are stablest at −1 at mid-gap, while tracers of all three drift as about +1 in the real glass. In HSE06, +1 lies under 0.1 eV higher (4% of the gap or less). The guest's Bader charge is nearly the same at both, so the glass holds the two further electrons. Ten ions' bonds in silica, two silicate glasses and As₂Se₃ were a mean of 3.7% from those in X-ray absorption, and mostly too long, which missed our mark of 3%. The measured ions have compensating charges nearby, which these lack, and six are in a glass of another composition.", "known_errors": "Cells scatter by a median 0.14 eV, and in 10 trials another seed's first search moved the stablest energy by a mean of 0.15 eV (each about 6% of a typical one), and at worst by 0.65 eV. In cells four times as large, 9 energies at charge +1 moved by a mean of 0.02 eV (about 1%), 16 at +2 by 0.10 eV (2%), and 10 at higher charges by 0.25 eV (5%), and at worst by 0.53 eV. About a tenth of charged sites have a potential that is centred away from the guest, and can be further off. VASP's r²SCAN, at the same structures, differed from 21 energies of solution by a mean of 0.04 eV (1.5%). A search twice as hard found a site over 0.1 eV lower for 16 of 81 charges, and ended that much higher for 3. Real films have rarer and deeper sites, and other defects, than a few small cells do, and their density may differ.", "film_alone": {"atoms_in_a_cell": {"Ge": 34, "Se": 68}, "density_g_per_cm3": 4.15, "r²SCAN_permittivity_at_Γ_as_a_median_of_three_cells": {"static": 7.86, "optical": 5.7}, "flaws_summed_over_these_cells": {"Ge with 2 bonds": 5, "Ge with 3 bonds": 3, "Se with 3 bonds": 4, "Se with 1 bonds": 1}}, "definitions": "An energy of solution is that of moving one atom from its own crystal (antiferromagnetic bcc Cr, relaxed in each semilocal method on a dense mesh), or from the vacuum, to the lowest site found in a cell. Any electrons go to or from the middle of that method's gap. A real contact sets another Fermi level, and each eV higher adds the charge × 1 eV, so a negative energy needn't mean that the metal dissolves. A charge is the whole cell's, and needn't be the guest's oxidation state. Its images are corrected by Kumagai and Oba's scheme. Charges from 0 to +4 were tried. A learned potential relaxed over 100 starts in a cell, in its voids and its bonds, and at each charge r²SCAN relaxed the lowest few and some others. In cell 1 r²SCAN also started from low sites found there for Pd. The guest replaces no atom, so a slow reaction with the film could end lower. A charge has values only if r²SCAN leaves no loose electron, hole or spin in the film in at least half of the cells, though the film's own bonds may take up or give a pair of electrons. A level under 0 or over the gap lies in a band. Two of the film's atoms count as bonded up to 0.33 Å over their covalent radii's sum, unless both are Si, Ge, B or P and they share two or more N, O or C neighbours. A bond is listed as broken or made only if their distance also changes by over 0.5 Å, and a metal's contacts with metals, Si or Ge aren't listed.", "stablest_charge_at_mid-gap": {"r²SCAN": "+1", "r²SCAN+rVV10": "+1", "PBEsol": "+1", "HSE06": "+1", "DD-PBE0": "+1"}, "its_mean_energy_of_solution_eV": {"from_its_crystal": {"r²SCAN": -0.9, "r²SCAN+rVV10": -0.94, "PBEsol": -0.38}, "from_the_free_atom": {"r²SCAN": -4.39, "r²SCAN+rVV10": -4.68, "PBEsol": -5.12, "HSE06": -3.8, "DD-PBE0": -3.95}}, "references'_moments_μB": {"the_free_atom": 6.0, "an_atom_of_its_crystal": {"r²SCAN": 2.4, "r²SCAN+rVV10": 2.4, "PBEsol": 0.0}}, "methods_agree_on": {"the_stablest_charge": true, "the_sign_from_its_crystal": true, "the_sign_from_the_free_atom": true}, "by_charge": {"+1": {"mean_from_its_crystal_eV": {"r²SCAN": -0.9, "r²SCAN+rVV10": -0.94, "PBEsol": -0.38}, "mean_from_the_free_atom_eV": {"r²SCAN": -4.39, "r²SCAN+rVV10": -4.68, "PBEsol": -5.12, "HSE06": -3.8, "DD-PBE0": -3.95}, "r²SCAN_lowest_sites": {"cell 1": {"from_its_crystal_eV": -0.89, "charge_correction_in_that_eV": 0.18, "film's_bonds_changed": {"broken": {"Ge–Se": 2}, "made": {"Ge–Se": 1}}, "neighbours_Å": "Se 2.51, Se 2.52, Se 2.57, Se 2.57, Se 2.61, Se 2.65", "guest's_Bader_charge_e": 1.25, "cell's_moment_μB": 3.0, "guest's_Hirshfeld_moment_μB": 2.96, "lowest_empty_level": {"share_on_the_guest": 0.3}, "atoms_within_3.6_Å_of_the_guest_xyz": "Se 1.56 -1.70 -0.99; Se -1.57 1.71 0.98; Se 0.74 1.76 -1.72; Se -2.03 -0.74 -1.40; Se -0.54 -1.75 1.86; Se 2.13 0.85 1.34; Ge -0.76 0.37 -3.18; Ge 0.44 -3.31 0.26; Ge 1.41 -0.82 2.94; Ge -0.47 3.32 -0.34"}, "cell 2": {"from_its_crystal_eV": -0.42, "charge_correction_in_that_eV": 0.23, "film's_bonds_changed": {"broken": {"Se–Se": 1}, "made": {"Ge–Se": 1}}, "neighbours_Å": "Ge 2.51, Se 2.54, Se 2.55, Se 2.55, Se 2.58, Se 2.58", "guest's_Bader_charge_e": 1.14, "cell's_moment_μB": 3.0, "guest's_Hirshfeld_moment_μB": 3.04, "lowest_empty_level": {"share_on_the_guest": 0.38}, "atoms_within_3.6_Å_of_the_guest_xyz": "Ge 1.58 1.49 1.25; Se 0.88 -0.96 2.17; Se -1.20 -1.76 -1.40; Se -0.76 1.67 -1.77; Se 2.24 -0.62 -1.11; Se -2.22 0.26 1.31; Ge 2.33 -2.16 0.74; Ge -2.83 1.77 -0.50; Ge -2.80 -1.95 0.47"}, "cell 3": {"from_its_crystal_eV": -1.4, "charge_correction_in_that_eV": 0.14, "film's_bonds_changed": {"broken": {"Ge–Se": 1, "Se–Se": 1}, "made": {"Ge–Se": 1}}, "neighbours_Å": "Se 2.46, Se 2.49, Se 2.52, Se 2.63, Se 2.66, Se 2.78", "guest's_Bader_charge_e": 1.25, "cell's_moment_μB": 3.0, "guest's_Hirshfeld_moment_μB": 2.96, "highest_filled_level": {"share_on_the_guest": 0.09}, "atoms_within_3.6_Å_of_the_guest_xyz": "Se -1.45 1.01 1.71; Se -2.11 -0.10 -1.32; Se 0.87 2.04 -1.20; Se 1.24 -1.45 -1.80; Se 1.77 0.48 1.93; Se -0.58 -2.42 1.24; Ge 2.74 1.75 0.10; Ge -1.04 -1.62 -2.65; Ge 0.43 -3.43 -0.70"}}}, "+2": {"mean_from_its_crystal_eV": {"r²SCAN": 0.09, "r²SCAN+rVV10": 0.05, "PBEsol": 0.41}, "mean_from_the_free_atom_eV": {"r²SCAN": -3.4, "r²SCAN+rVV10": -3.7, "PBEsol": -4.34, "HSE06": -2.76, "DD-PBE0": -2.94}, "r²SCAN_lowest_sites": {"cell 1": {"from_its_crystal_eV": 0.13, "charge_correction_in_that_eV": 0.61, "film's_bonds_changed": {"broken": {"Ge–Se": 2}, "made": {"Ge–Se": 1}}, "neighbours_Å": "Se 2.50, Se 2.52, Se 2.56, Se 2.57, Se 2.60, Se 2.66", "guest's_Bader_charge_e": 1.25, "cell's_moment_μB": 2.0, "guest's_Hirshfeld_moment_μB": 2.93, "atoms_within_3.6_Å_of_the_guest_xyz": "Se 1.60 -1.67 -0.94; Se -1.60 1.67 1.00; Se -1.98 -0.75 -1.44; Se 0.76 1.78 -1.69; Se -0.51 -1.74 1.87; Se 2.11 0.88 1.36; Ge -0.73 0.43 -3.21; Ge 0.49 -3.31 0.29; Ge -0.48 3.30 -0.32; Ge 1.44 -0.80 2.97"}, "cell 2": {"from_its_crystal_eV": 0.45, "charge_correction_in_that_eV": 0.67, "film's_bonds_changed": "none", "neighbours_Å": "Se 2.51, Se 2.56, Se 2.56, Ge 2.58, Se 2.58, Se 2.58", "guest's_Bader_charge_e": 1.13, "cell's_moment_μB": 4.0, "guest's_Hirshfeld_moment_μB": 3.23, "atoms_within_3.6_Å_of_the_guest_xyz": "Se 0.85 -0.96 2.16; Se -0.76 1.67 -1.78; Se -1.19 -1.77 -1.42; Ge 1.57 1.69 1.16; Se -2.22 0.24 1.30; Se 2.25 -0.61 -1.11; Ge 2.28 -2.16 0.74; Ge -2.82 1.73 -0.52; Ge -2.75 -1.98 0.47"}, "cell 3": {"from_its_crystal_eV": -0.32, "charge_correction_in_that_eV": 0.61, "film's_bonds_changed": {"broken": {"Ge–Se": 1, "Se–Se": 1}, "made": {"Ge–Se": 1}}, "neighbours_Å": "Se 2.46, Se 2.48, Se 2.48, Se 2.62, Se 2.66, Se 2.71", "guest's_Bader_charge_e": 1.25, "cell's_moment_μB": 2.0, "guest's_Hirshfeld_moment_μB": 2.89, "atoms_within_3.6_Å_of_the_guest_xyz": "Se -1.42 0.96 1.76; Se -2.11 -0.11 -1.30; Se 0.78 1.97 -1.29; Se 1.24 -1.44 -1.81; Se 1.78 0.60 1.89; Se -0.56 -2.35 1.23; Ge -1.05 -1.61 -2.67; Ge 2.72 1.91 0.10; Ge 0.42 -3.41 -0.70"}}}, "+3": {"mean_from_its_crystal_eV": {"r²SCAN": 1.42, "r²SCAN+rVV10": 1.37, "PBEsol": 1.69}, "mean_from_the_free_atom_eV": {"r²SCAN": -2.07, "r²SCAN+rVV10": -2.38, "PBEsol": -3.05, "HSE06": -1.59, "DD-PBE0": -1.74}, "r²SCAN_lowest_sites": {"cell 1": {"from_its_crystal_eV": 1.59, "charge_correction_in_that_eV": 1.28, "film's_bonds_changed": "none", "neighbours_Å": "Se 2.48, Se 2.57, Se 2.63, Se 2.65, Se 2.75", "guest's_Bader_charge_e": 1.12, "cell's_moment_μB": 3.0, "guest's_Hirshfeld_moment_μB": 3.72, "atoms_within_3.6_Å_of_the_guest_xyz": "Se 0.95 2.16 0.76; Se -0.07 -2.46 -0.76; Se 1.67 0.15 -2.03; Se -2.54 0.21 0.73; Se 1.38 -1.03 2.15; Ge 1.90 -2.85 0.72"}, "cell 2": {"from_its_crystal_eV": 1.49, "charge_correction_in_that_eV": 1.4, "film's_bonds_changed": {"broken": {"Ge–Se": 1}, "made": {"Ge–Se": 1}}, "neighbours_Å": "Se 2.49, Se 2.54, Se 2.54, Ge 2.55, Se 2.57, Se 2.60", "guest's_Bader_charge_e": 1.18, "cell's_moment_μB": 3.0, "guest's_Hirshfeld_moment_μB": 2.97, "atoms_within_3.6_Å_of_the_guest_xyz": "Se 0.89 -0.99 2.11; Se -1.26 -1.75 -1.34; Se 2.17 -0.67 -1.13; Ge 1.41 1.89 0.97; Se -0.84 1.65 -1.78; Se -2.22 0.26 1.34; Ge 2.22 -2.26 0.68; Ge -2.88 1.74 -0.47; Ge -2.86 -1.94 0.54"}, "cell 3": {"from_its_crystal_eV": 1.17, "charge_correction_in_that_eV": 1.44, "film's_bonds_changed": "none", "neighbours_Å": "Se 2.52, Se 2.52, Se 2.54, Se 2.64, Se 2.65, Se 2.67, Ge 2.84", "guest's_Bader_charge_e": 1.24, "cell's_moment_μB": 3.0, "guest's_Hirshfeld_moment_μB": 3.0, "lowest_empty_level": {"share_on_the_guest": 0.46}, "atoms_within_3.6_Å_of_the_guest_xyz": "Se 0.02 -1.40 -2.09; Se 0.29 2.12 -1.34; Se 0.69 1.01 2.23; Se 2.62 -0.26 -0.23; Se -2.57 0.54 0.36; Se -0.98 -2.14 1.27; Ge 1.90 2.10 0.28; Ge 2.62 -0.48 2.16; Ge -0.49 -3.36 -0.73"}}}}, "charges_with_no_value": {"0": "In r²SCAN much of the spin lies in the film, away from the guest, in most or all of the cells.", "+4": "In r²SCAN a hole lies in the film, or in a new bond between its anions, in most or all of the cells."}, "doubts": ["Some of these results are doubtful; see the notes after them."], "notes_on_the_results": {"doubts": ["At charge +1 in cell 1, the guest binds to or undoes a flaw of the cell's own (Ge with 2 bonds), which may hold some of the charge, and may be rarer in a real film.", "At charge +1 in cell 2, the guest binds to or undoes a flaw of the cell's own (Ge with 2 bonds), which may hold some of the charge, and may be rarer in a real film.", "At charge +1 in cell 3, the guest binds to or undoes a flaw of the cell's own (Se with 1 bonds, Se with 3 bonds), which may hold some of the charge, and may be rarer in a real film.", "At charge +2 in cell 1, in r²SCAN, r²SCAN+rVV10, PBEsol, HSE06 and DD-PBE0, a hole lies in the film, or in a new bond between its anions.", "At charge +2 in cell 1, the guest binds to or undoes a flaw of the cell's own (Ge with 2 bonds), which may hold some of the charge, and may be rarer in a real film.", "At charge +2 in cell 2, the guest binds to or undoes a flaw of the cell's own (Ge with 2 bonds), which may hold some of the charge, and may be rarer in a real film.", "At charge +2 in cell 3, the guest binds to or undoes a flaw of the cell's own (Se with 1 bonds, Se with 3 bonds), which may hold some of the charge, and may be rarer in a real film.", "At charge +3 in cell 1, in r²SCAN, r²SCAN+rVV10, PBEsol, HSE06 and DD-PBE0, a hole lies in the film, or in a new bond between its anions.", "At charge +3 in cell 1, the guest binds to or undoes a flaw of the cell's own (Ge with 2 bonds), which may hold some of the charge, and may be rarer in a real film.", "At charge +3 in cell 1, the film ends 0.15 eV lower in r²SCAN once the guest is taken out again, and that gain isn't counted.", "At charge +3 in cell 2, the guest binds to or undoes a flaw of the cell's own (Ge with 2 bonds), which may hold some of the charge, and may be rarer in a real film.", "At charge +3 in cell 3, the guest binds to or undoes a flaw of the cell's own (Se with 1 bonds), which may hold some of the charge, and may be rarer in a real film."]}, "run_times": ["the guest's starting places, by geometry alone, 3 runs: 7 to 8 s each on 4 vCPUs (AMD EPYC 9755).", "relaxations with a learned potential, and not DFT, 30 runs (103 atoms): 2 to 21 s each on one shared H100.", "relaxations at each charge, in r²SCAN at the searches' cutoff, in our DFT code, 3 runs (103 atoms): 382 to 454 s each on one H100.", "relaxations at each charge, in r²SCAN at the searches' cutoff, in our DFT code, 4 runs (103 atoms): 404 to 2,603 s each on 4 vCPUs (AMD EPYC 9755).", "single points in r²SCAN, then r²SCAN+rVV10, then PBEsol, with the search for lower states, in our DFT code, 12 runs (102 to 103 atoms): 239 to 1,016 s each on 8 vCPUs (AMD EPYC, AMD EPYC 9755).", "single points in HSE06, then DD-PBE0, with the search for lower states, in our DFT code, 3 runs (102 atoms): 45 to 49 s each on one H200.", "relaxations of the film with the guest taken out, in r²SCAN at the searches' cutoff, in our DFT code, 3 runs (102 atoms): 674 to 1,120 s each on 4 vCPUs (AMD EPYC 9755).", "single points in r²SCAN, with the search for lower states, in our DFT code, 2 runs (102 atoms): 422 to 440 s each on 8 vCPUs (AMD EPYC 9755).", "single points in HSE06, then DD-PBE0, with the search for lower states, in our DFT code, 9 runs (103 atoms): 46 to 57 s each on one H100.", "the free atom in r²SCAN, in our DFT code (1 atoms): 26 s on 8 vCPUs (AMD EPYC).", "the free atom in r²SCAN+rVV10, in our DFT code (1 atoms): 35 s on 8 vCPUs (AMD EPYC).", "the free atom in PBEsol, in our DFT code (1 atoms): 19 s on 8 vCPUs (AMD EPYC).", "the free atom in HSE06, in our DFT code (1 atoms): 29 s on 8 vCPUs (AMD EPYC).", "the free atom in DD-PBE0, in our DFT code (1 atoms): 36 s on 8 vCPUs (AMD EPYC 9755).", "the guest's own crystal, relaxed in r²SCAN, in our DFT code (2 atoms): 11 s on 8 vCPUs (AMD EPYC).", "the guest's own crystal, relaxed in r²SCAN+rVV10, in our DFT code (2 atoms): 11 s on 8 vCPUs (AMD EPYC).", "the guest's own crystal, relaxed in PBEsol, in our DFT code (2 atoms): 16 s on 8 vCPUs (AMD EPYC)."]}